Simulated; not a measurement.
{"formula": "Co2GaGe", "space_group": "P4/mmm", "property": "magnetic ground state among collinear orders", "method": {"name": "r²SCAN", "program": "dft", "known_error": "On metals of V to Ni other than oxides and halides in our tests, it told rightly whether a magnet has a net moment or is an antiferromagnet in 82 of 96, made strong magnets' net moments 14% too large on average, and gave moments to 13 of 22 that have no magnetic order. Its competing phases and elements may have used any of our builds. Put on one zero, their energies agreed within 0.13 meV per atom in nine of ten, but about one magnetic run in fifty ended in another state."}, "notes": ["The moments are spins alone, and a site's is that within a sphere whose radius is about 0.4 of its atom's shortest bond.", "The polarisation is averaged over about 0.1 eV.", "Moments that are too large can reverse the polarisation's sign, as they do in iron.", "r²SCAN puts the magnetic metals Cr, Fe and Co too low in energy beside many of their compounds, so one that has been made can seem unstable, most of all where that element is among its competing phases.", "In our tests r²SCAN made most magnetic metals' net moments too large, a few by over half. A weak moment can be several times too large, and even a large one may not be real."], "caution": "Some of these results are doubtful; see the notes after them.", "structure": {"cell": {"a": 4.051, "c": 2.872}, "sites": [["Co", "2e", 0, 0.5, 0.5], ["Ga", "1a", 0, 0, 0], ["Ge", "1c", 0.5, 0.5, 0]], "relaxed_in": "r²SCAN", "starting_structure": "a calculated one from the Alexandria database"}, "values": {"magnetic_order": "ferromagnetic", "kind_of_order_is_decided_in_this_method": true, "net_moment_μB_per_formula_unit": 1.45, "magnetisation_T": 0.36, "site_moments_μB": {"Co": 0.83}, "spin_polarisation_at_fermi_level_percent": 26, "list_of_orders": [{"order": "parallel spins", "energy_meV_per_magnetic_atom": 0}, {"order": "spins opposed in 1/6 of the Co–Co pairs at 2.87 Å and 1/3 at 4.05 Å", "energy_meV_per_magnetic_atom": 32}, {"order": "spins opposed in 1/3 of the Co–Co pairs at 2.87 Å and 2/3 at 4.05 Å", "energy_meV_per_magnetic_atom": 54}, {"order": "spins opposed in 1/3 of the Co–Co pairs at 2.87 Å and half at 4.05 Å", "energy_meV_per_magnetic_atom": 72}]}, "ground_state": {"method": "r²SCAN", "program": "dft", "energy_above_hull_meV_per_atom": 90}, "notes_on_the_results": {"notes": ["By their coarse meshes of k-points, the list's energies can be several meV off.", "This is the lowest state found from 16 collinear starts. The list's distances and energies, per Co, are from rougher runs with fewer k-points, on the structure relaxed from parallel spins. With the two compared states relaxed and with the full k-points, the best other state of short period (spins opposed in 1/3 of the pairs at 2.87 Å and 2/3 at 4.05 Å) lies 50 meV per Co higher. An order that turns over less often, as with two layers up and two down, or unevenly, as with one spin in four, lies closer to parallel spins, at +32 meV per Co in the rougher runs, but isn't counted as the best other state. The list leaves out further states, from +129 up."]}}